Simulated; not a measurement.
{"series": "Monolayers with Co on the site of a cation beside H as an adatom", "what_changes": "the host", "about": "These values are gathered from the members' own records, and the series may have further members that aren't given here. A pair of members is compared in the methods that have both. The methods disagree on it if two put it in opposite orders, each by more than any stated margin, and it's otherwise too close to tell if one is within that margin. Signs are counted likewise. A percentage is null where the mean size is within the margin. Agreement between methods doesn't show that they're right.", "quantities": [{"quantity": "the neutral defect's formation energy, with every element from its own phase, in eV", "methods_and_checks": ["Plane-wave DFT, of single defects or pairs in free-standing monolayers, in cells of 72 to 252 sites at Γ, with no spin–orbit coupling. Each charge's lowest shape and spin was searched for, and charged cells are corrected to a lone defect. HSE06, r²SCAN+rVV10 and rev-vdW-DF2 are relaxed on their own lattices. The screened hybrid, whose exact exchange follows the sheet's screening, is a single point on HSE06's structure. X_Y is X on a site of Y, v a vacancy, ad an adatom and i an interstitial. The levels missed their lab check, by about 15% of the gap against 12 that were measured on substrates, and ordered those no better than chance. HSE06's type of doping was right in 24 of 26 cases. No formation energy was checked against a measurement."], "members": [{"member": "Co_Mo–H_ad in MoS₂", "note": "Its reservoir is a metal that HSE06 suits poorly. At the charge 0, r²SCAN+rVV10 has another shape or spin than HSE06, and rev-vdW-DF2 starts from that.", "HSE06": 4.04, "r²SCAN+rVV10": 3.65, "rev-vdW-DF2": 3.54}, {"member": "Co_W–H_ad in WS₂", "note": "Its reservoir is a metal that HSE06 suits poorly. At the charge 0, r²SCAN+rVV10 has another shape or spin than HSE06, and rev-vdW-DF2 starts from that.", "HSE06": 3.96, "r²SCAN+rVV10": 3.57, "rev-vdW-DF2": 3.48}, {"member": "Co_W–H_ad in WSe₂", "note": "Its reservoir is a metal that HSE06 suits poorly.", "HSE06": 3.38, "r²SCAN+rVV10": 3.03, "rev-vdW-DF2": 2.91}, {"member": "Co_Mo–H_ad in MoSe₂", "note": "Its reservoir is a metal that HSE06 suits poorly.", "HSE06": 3.62, "r²SCAN+rVV10": 3.31, "rev-vdW-DF2": 3.16}, {"member": "Co_Mo–H_ad in MoTe₂", "note": "Its reservoir is a metal that HSE06 suits poorly. At the charge 0 the same atoms were 0.3 eV lower as another defect, in HSE06, which isn't counted.", "HSE06": 2.53, "r²SCAN+rVV10": 2.47, "rev-vdW-DF2": 2.3}, {"member": "Co_Pt–H_ad in PtSe₂", "note": "Its reservoir is a metal that HSE06 suits poorly. At the charge 0, r²SCAN+rVV10 has another shape or spin than HSE06, and rev-vdW-DF2 starts from that.", "HSE06": 0.92, "r²SCAN+rVV10": 0.95, "rev-vdW-DF2": 0.91}, {"member": "Co_Pt–H_ad in PtS₂", "note": "Its reservoir is a metal that HSE06 suits poorly.", "HSE06": 0.41, "r²SCAN+rVV10": 0.3, "rev-vdW-DF2": 0.31}], "agreement": {"margin": 0.1, "all methods": {"on_each_member's_sign": {"agree": 7, "disagree": 0}, "on_each_pair's_order": {"agree": 20, "disagree": 0, "too_close_to_tell": 1}}, "r²SCAN+rVV10 against HSE06": {"on_each_member's_sign": {"agree": 7, "disagree": 0}, "on_each_pair's_order": {"agree": 20, "disagree": 0, "too_close_to_tell": 1}, "mean_difference": -0.226, "mean_absolute_difference_as_percent_of_the_mean_size": 8.7, "mean_absolute_difference_in_changes_between_members_as_percent_of_their_mean_size": 12.0}, "rev-vdW-DF2 against HSE06": {"on_each_member's_sign": {"agree": 7, "disagree": 0}, "on_each_pair's_order": {"agree": 20, "disagree": 0, "too_close_to_tell": 1}, "mean_difference": -0.321, "mean_absolute_difference_as_percent_of_the_mean_size": 11.9, "mean_absolute_difference_in_changes_between_members_as_percent_of_their_mean_size": 13.7}}}, {"quantity": "the (+1/0) level, in eV above the middle of each method's own gap", "methods_and_checks": ["Plane-wave DFT, of single defects or pairs in free-standing monolayers, in cells of 72 to 252 sites at Γ, with no spin–orbit coupling. Each charge's lowest shape and spin was searched for, and charged cells are corrected to a lone defect. HSE06, r²SCAN+rVV10 and rev-vdW-DF2 are relaxed on their own lattices. The screened hybrid, whose exact exchange follows the sheet's screening, is a single point on HSE06's structure. X_Y is X on a site of Y, v a vacancy, ad an adatom and i an interstitial. The levels missed their lab check, by about 15% of the gap against 12 that were measured on substrates, and ordered those no better than chance. HSE06's type of doping was right in 24 of 26 cases. No formation energy was checked against a measurement."], "members": [{"member": "Co_Mo–H_ad in MoS₂", "note": "HSE06's gap is 2.22 eV. At the charge 0, r²SCAN+rVV10 has another shape or spin than HSE06, and rev-vdW-DF2 starts from that.", "HSE06": -0.64, "screened hybrid": -0.57, "r²SCAN+rVV10": -0.57, "rev-vdW-DF2": -0.5}, {"member": "Co_W–H_ad in WS₂", "note": "HSE06's gap is 2.36 eV. At the charge 0, r²SCAN+rVV10 has another shape or spin than HSE06, and rev-vdW-DF2 starts from that.", "HSE06": -0.75, "screened hybrid": -0.68, "r²SCAN+rVV10": -0.65, "rev-vdW-DF2": -0.6}, {"member": "Co_W–H_ad in WSe₂", "note": "HSE06's gap is 2.08 eV.", "HSE06": -0.72, "screened hybrid": -0.74, "r²SCAN+rVV10": -0.67, "rev-vdW-DF2": -0.61}, {"member": "Co_Mo–H_ad in MoSe₂", "note": "HSE06's gap is 1.98 eV.", "HSE06": -0.57, "screened hybrid": -0.64, "r²SCAN+rVV10": -0.59, "rev-vdW-DF2": -0.52}, {"member": "Co_Mo–H_ad in MoTe₂", "note": "HSE06's gap is 1.57 eV. At the charge +1 the same atoms were 0.3 eV lower as another defect, in r²SCAN+rVV10's rough search, which isn't counted. At the charge 0 the same atoms were 0.3 eV lower as another defect, in HSE06, which isn't counted.", "HSE06": -0.5, "screened hybrid": -0.47, "r²SCAN+rVV10": -0.53, "rev-vdW-DF2": -0.43}, {"member": "Co_Pt–H_ad in PtSe₂", "note": "HSE06's gap is 1.98 eV. At the charge +1, r²SCAN+rVV10 has another shape or spin than HSE06, and rev-vdW-DF2 starts from that. At the charge 0, r²SCAN+rVV10 has another shape or spin than HSE06, and rev-vdW-DF2 starts from that.", "HSE06": -1.04, "screened hybrid": -0.92, "r²SCAN+rVV10": -0.96, "rev-vdW-DF2": -0.96}, {"member": "Co_Pt–H_ad in PtS₂", "note": "HSE06's gap is 2.69 eV.", "HSE06": -1.21, "screened hybrid": -1.23, "r²SCAN+rVV10": -1.15, "rev-vdW-DF2": -1.05}], "agreement": {"margin": 0.1, "all methods": {"on_each_member's_sign": {"agree": 7, "disagree": 0}, "on_each_pair's_order": {"agree": 12, "disagree": 0, "too_close_to_tell": 9}}, "screened hybrid against HSE06": {"on_each_member's_sign": {"agree": 7, "disagree": 0}, "on_each_pair's_order": {"agree": 14, "disagree": 0, "too_close_to_tell": 7}, "mean_difference": 0.0257, "mean_absolute_difference_as_percent_of_the_mean_size": 7.4, "mean_absolute_difference_in_changes_between_members_as_percent_of_their_mean_size": 26.4}, "r²SCAN+rVV10 against HSE06": {"on_each_member's_sign": {"agree": 7, "disagree": 0}, "on_each_pair's_order": {"agree": 13, "disagree": 0, "too_close_to_tell": 8}, "mean_difference": 0.0443, "mean_absolute_difference_as_percent_of_the_mean_size": 7.6, "mean_absolute_difference_in_changes_between_members_as_percent_of_their_mean_size": 19.2}, "rev-vdW-DF2 against HSE06": {"on_each_member's_sign": {"agree": 7, "disagree": 0}, "on_each_pair's_order": {"agree": 12, "disagree": 0, "too_close_to_tell": 9}, "mean_difference": 0.109, "mean_absolute_difference_as_percent_of_the_mean_size": 14.0, "mean_absolute_difference_in_changes_between_members_as_percent_of_their_mean_size": 17.3}}}, {"quantity": "the (0/-1) level, in eV above the middle of each method's own gap", "methods_and_checks": ["Plane-wave DFT, of single defects or pairs in free-standing monolayers, in cells of 72 to 252 sites at Γ, with no spin–orbit coupling. Each charge's lowest shape and spin was searched for, and charged cells are corrected to a lone defect. HSE06, r²SCAN+rVV10 and rev-vdW-DF2 are relaxed on their own lattices. The screened hybrid, whose exact exchange follows the sheet's screening, is a single point on HSE06's structure. X_Y is X on a site of Y, v a vacancy, ad an adatom and i an interstitial. The levels missed their lab check, by about 15% of the gap against 12 that were measured on substrates, and ordered those no better than chance. HSE06's type of doping was right in 24 of 26 cases. No formation energy was checked against a measurement."], "members": [{"member": "Co_Mo–H_ad in MoS₂", "note": "HSE06's gap is 2.22 eV. At the charge 0, r²SCAN+rVV10 has another shape or spin than HSE06, and rev-vdW-DF2 starts from that.", "HSE06": 0.4, "screened hybrid": 0.45, "r²SCAN+rVV10": 0.45, "rev-vdW-DF2": 0.42}, {"member": "Co_W–H_ad in WS₂", "note": "HSE06's gap is 2.36 eV. At the charge 0, r²SCAN+rVV10 has another shape or spin than HSE06, and rev-vdW-DF2 starts from that.", "HSE06": 0.35, "screened hybrid": 0.39, "r²SCAN+rVV10": 0.41, "rev-vdW-DF2": 0.36}, {"member": "Co_W–H_ad in WSe₂", "note": "HSE06's gap is 2.08 eV.", "HSE06": 0.25, "screened hybrid": 0.3, "r²SCAN+rVV10": 0.31, "rev-vdW-DF2": 0.27}, {"member": "Co_Mo–H_ad in MoSe₂", "note": "HSE06's gap is 1.98 eV.", "HSE06": 0.25, "screened hybrid": 0.38, "r²SCAN+rVV10": 0.37, "rev-vdW-DF2": 0.32}, {"member": "Co_Mo–H_ad in MoTe₂", "note": "HSE06's gap is 1.57 eV. At the charge 0 the same atoms were 0.3 eV lower as another defect, in HSE06, which isn't counted.", "HSE06": 0.03, "screened hybrid": 0.16, "r²SCAN+rVV10": 0.22, "rev-vdW-DF2": 0.21}, {"member": "Co_Pt–H_ad in PtSe₂", "note": "HSE06's gap is 1.98 eV. At the charge 0, r²SCAN+rVV10 has another shape or spin than HSE06, and rev-vdW-DF2 starts from that. At the charge -1, r²SCAN+rVV10 has another shape or spin than HSE06, and rev-vdW-DF2 starts from that.", "HSE06": 0.34, "screened hybrid": 0.6, "r²SCAN+rVV10": 0.65, "rev-vdW-DF2": 0.71}, {"member": "Co_Pt–H_ad in PtS₂", "note": "HSE06's gap is 2.69 eV. At the charge -1, r²SCAN+rVV10 has another shape or spin than HSE06, and rev-vdW-DF2 starts from that.", "HSE06": 0.58, "screened hybrid": 1.01, "r²SCAN+rVV10": 1.01, "rev-vdW-DF2": 1.08}], "agreement": {"margin": 0.1, "all methods": {"on_each_member's_sign": {"agree": 6, "disagree": 0, "too_close_to_tell": 1}, "on_each_pair's_order": {"agree": 11, "disagree": 0, "too_close_to_tell": 10}}, "screened hybrid against HSE06": {"on_each_member's_sign": {"agree": 6, "disagree": 0, "too_close_to_tell": 1}, "on_each_pair's_order": {"agree": 12, "disagree": 0, "too_close_to_tell": 9}, "mean_difference": 0.156, "mean_absolute_difference_as_percent_of_the_mean_size": 49.5, "mean_absolute_difference_in_changes_between_members_as_percent_of_their_mean_size": 81.5}, "r²SCAN+rVV10 against HSE06": {"on_each_member's_sign": {"agree": 6, "disagree": 0, "too_close_to_tell": 1}, "on_each_pair's_order": {"agree": 11, "disagree": 0, "too_close_to_tell": 10}, "mean_difference": 0.174, "mean_absolute_difference_as_percent_of_the_mean_size": 55.5, "mean_absolute_difference_in_changes_between_members_as_percent_of_their_mean_size": 86.3}, "rev-vdW-DF2 against HSE06": {"on_each_member's_sign": {"agree": 6, "disagree": 0, "too_close_to_tell": 1}, "on_each_pair's_order": {"agree": 11, "disagree": 0, "too_close_to_tell": 10}, "mean_difference": 0.167, "mean_absolute_difference_as_percent_of_the_mean_size": 53.2, "mean_absolute_difference_in_changes_between_members_as_percent_of_their_mean_size": 113.7}}}]}